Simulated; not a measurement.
{"formula": "Mn3Sn", "space_group": "P6_3/mmc", "property": "dilute substitutional solute", "of": {"solute": "W"}, "method": {"name": "r²SCAN supercell, relaxed in a fixed cell and corrected for its strain", "program": "dft", "known_error": "In pure non-magnetic metals, plain r²SCAN missed 22 measured heats of solution by 0.13 eV on average and up to 0.5, 32 changes of volume by 0.6 Å³ and up to 3.8, with transition metals' the worst, and 18 bindings with a vacancy by 0.07 eV and up to 0.2, and all three heats at saturation were 0.3 to 0.7 eV too high; no compound was checked; no magnet was checked in this functional."}, "notes": ["Those differ slightly, which adds to the error of any difference between the runs, and can by itself fail a check.", "One atom of W took the place of one of Mn or Sn in an antiferromagnetic supercell of 64 atoms that repeats every 10.9 Å, and the atoms were relaxed in the fixed cell. Each of six unlike sites was calculated.", "No site between the atoms was calculated. Each relaxation kept its starting symmetry, so a lower form with less would have been missed. Zero-point motion and the entropy of vibrations are left out.", "The values leave out spin–orbit coupling.", "The remaining notes are on the crystal's structure and ground state.", "A real form can lie above another if it is made at high pressure or temperature. DFT can also misrank two forms, as r²SCAN puts rutile above anatase, and hcp Co above bcc.", "r²SCAN can give a metal moments that are too large, or that the real one lacks, and can choose the wrong order.", "r²SCAN's large moments on Mn made several metals' volumes over 5% too large in our tests."], "caution": "The crystal's structure or ground state is in some doubt; see the notes after the results.", "values": {"replaces": "Mn", "heat_of_solution_from_its_element_eV": 0.85, "chemical_potential_of_the_replaced_atom_for_that_heat_from_its_element_eV": 0.0, "heat_of_solution_at_saturation_eV": 0.85, "change_of_volume_Å3_per_solute_atom": 0.2, "solute_moment_μB": 0.5}, "structure": {"cell": {"a": 5.744, "c": 4.621}, "sites": [["Mn", "6h", 0.8381, 0.6762, 0.25], ["Sn", "2c", "1/3", "2/3", 0.25]], "relaxed_in": "r²SCAN", "starting_structure": "a measured one from the Crystallography Open Database"}, "ground_state": {"method": "r²SCAN", "program": "dft", "energy_above_hull_meV_per_atom": 17, "magnetic_order": "antiferromagnetic"}, "notes_on_the_results": {"notes": ["Its heat of solution on Mn is 0.85 eV, counted from bcc W (space group Im-3m). That is for the growth of the host that favours the solute most, with a chemical potential, counted from the element at 0 K, of 0.00 eV for Mn, in equilibrium with solid Mn₃Sn₂ from the Materials Project. It would be 0.94 eV on Mn, 0.95 eV on Mn, 0.98 eV on Mn, 1.18 eV on Sn and 1.20 eV on Sn, in the growth that favours each. None of the compounds of W that were calculated would form first in that growth, so the heat at saturation is the same. The higher that is, the less dissolves.", "Relaxing moves the nearest atoms: 8 Mn by up to 0.14 Å inwards; 4 Sn by 0.03 Å outwards on average. By the cell's stress and the host's bulk modulus, each atom of W would hardly change the crystal's volume, by 0.2 Å³. The W has a moment of 0.48 μB. A real solute's may fluctuate or be screened, which this calculation can't show, and its size and heat depend on it.", "The remaining notes are on the crystal's structure and ground state.", "The crystal lies 17 meV per atom above another structure of this formula, one built by analogy with a form of Ni₃Sn, in space group Pm-3m.", "A non-collinear magnetic order, of which none was calculated, is likely to be lower.", "In its magnetic order, a distortion strains the crystal by up to 0.4% and shifts atoms by up to 0.04 Å, which is averaged out in the structure that is given."]}, "run_times": {"this_property": ["Choice of a supercell: 2 s on 16 vCPUs (Intel Xeon).", "r²SCAN single point, 17 runs (spin-polarised): from 64 s (64 atoms, 16 k-points) to 9.2 min (64 atoms, 189 k-points) on 16 vCPUs (AMD EPYC), summing to 57 min.", "r²SCAN relaxation in a fixed cell, 12 runs (64 atoms, 16 k-points, spin-polarised): from 90 s (4 steps) to 3.1 min (7 steps) on 16 vCPUs (AMD EPYC), summing to 26 min.", "r²SCAN single point, 4 runs (64 atoms, 16 k-points, spin-polarised): 5.0 to 6.4 min each on 16 vCPUs (AMD EPYC), summing to 22 min.", "Together these used 28 vCPU-hours.", "Its runs, timed or not, include those on the perfect crystal, but not any shared ones behind its elements' energies and its competing phases."]}}